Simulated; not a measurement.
{"material": "P6₃/mmc Ru(0001) on I4/mcm CoSn₂(110)", "family": "joints between two conductors", "design": {"substrate": "CoSn2", "film": "Ru", "fit": 1}, "method": "One abrupt interface between two stoichiometric slabs in vacuum, at 0 K, with the film strained to the substrate. Indices are on the axes of each space group's standard setting. Each crystal was relaxed beforehand in r²SCAN+rVV10 in VASP. The learned potential PET-MAD ranked its faces and endings, and with D3 chose the arrangement, and but for magnetic metals and some other magnets set the film's thinning and inner displacements and each slab's far face, which DFT holds as they are. r²SCAN+rVV10 in our DFT code (PAW, 480 eV, dipole correction) relaxed up to 6 Å on each side of the interface, and the same atoms of each slab alone, for up to three pairs of endings. The values are those of the pair with the highest work of separation less the cost of its two cuts, which is the potential's less what the bare slabs gain in DFT.", "check_against_measurements": {"summary": "The works were compared with published values for 30 pairs. The 6 pairs of solid elements, whose values rest on estimated surface energies, were 0.27 J/m² off (root mean square), but the 24 of a metal on a carbide, nitride or boride, mostly measured as liquid drops and then raised by 28% (the median by which the solid metals' calculated surface energies exceed their liquids' measured surface tensions), were 1.3 J/m² too high on average, and their differences hardly beat predicting none (1.15 against 1.26 J/m²). The work functions of 41 faces, nearly all of elements, were 0.31 eV off, and 0.11 eV too low on average. Works between other compounds, and the distance, are unchecked. About a fifth of the library was added after this comparison: most of its magnets, ordered alloys and semimetals, every crystal of over 24 atoms, and those with Pr, Nd or a noble gas.", "properties": {"work of separation": {"bar": "missed, with an error in a change of 1.18 J/m², against a bar of 0.45 and 1.44 for predicting no change", "least_change_taken_as_resolved": "1.45 J/m²"}, "contact potential": {"bar": "missed, with an error in a change of 0.41 eV, against a bar of 0.30 and 0.82 for predicting no change", "least_change_taken_as_resolved": "0.45 eV"}}}, "warnings": ["Nothing tests how far the two crystals would react in time, or whether this interface could be grown. Other faces, endings or oxygen contents can give very different values."], "substrate": {"formula": "CoSn2", "space_group": "I4/mcm", "lattice_lengths_A": [6.29, 6.29, 5.416], "face": "(110)", "cells_in_the_ending": 1, "outer_planes_before_relaxing": "Sn, Co₂ at 0.7 Å, Sn at 1.5 Å, Sn₂ at 3.0 Å", "on_the_relaxed_bare_face": "each element's outermost atom lies at a depth of 0.0 Å for Sn and 0.9 Å for Co", "bare_work_function_eV": 4.51}, "film": {"formula": "Ru", "space_group": "P6_3/mmc", "lattice_lengths_A": [2.699, 2.699, 4.267], "face": "(0001)", "cells_in_the_ending": 1, "outer_planes_before_relaxing": "Ru, Ru at 2.1 Å", "note": "The lattice lengths are the unstrained crystal's, and the bare levels the strained film's.", "bare_work_function_eV": 5.2}, "fit": "4 cells of Ru(0001) on 1 of CoSn₂(110), with [2-1-10] along [1-1-1], in 24.1 Å² and 42 atoms; the film is strained by +0.3% and −4.9% in the plane and +1.2% along its normal", "values": {"work_of_separation_J_per_m2": 3.2, "shortest_distance_across_A": 2.62, "contact_potential_eV": 0.69}, "standard_errors": {"work_of_separation_J_per_m2": 0.04, "contact_potential_eV": 0.11, "shortest_distance_across_A": 0.05}, "definitions": {"work_of_separation_J_per_m2": "The energy to part the interface into two relaxed slabs, with the film still strained.", "shortest_distance_across_A": "The shortest distance between an atom of the substrate and one of the film.", "contact_potential_eV": "The film's work function less the substrate's, on the bare faces that join.", "standard_errors": "Rough allowances for tied endings, a field in a slab, charge in r²SCAN's bands or a semimetal's gap on the k-mesh. They aren't statistical, and leave out the method's own error."}, "search": ["the learned potential PET-MAD, with D3's dispersion, relaxed 32 placings of 3 pairs of endings, and has a work of separation of 3.23 J/m² for this one", "CoSn₂ ends, before relaxing and in one cell of its face, in Sn, Co₂ at 0.7 Å, Sn at 1.5 Å, Sn₂ at 3.0 Å", "Ru ends, before relaxing and in one cell of its face, in Ru, Ru at 2.1 Å"], "other_endings": ["in the same DFT with CoSn₂ ending in Sn, Sn at 1.5 Å, Co₂ at 2.2 Å, Sn at 3.0 Å (the cut goes through a plane of Sn₂, and leaves it partly filled, with Sn), which ranks 0.03 J/m² behind: contact potential +0.46 eV and work of separation 3.16 J/m², with a bare work function of 4.74 eV for CoSn₂ and Ru–Sn nearest across (its joined cell's furthest atom, of Sn, moved 1.84 Å; less sure, for a rearranged joined cell)", "in the same DFT with CoSn₂ ending in Sn₂, Sn at 1.5 Å, Co₂ at 2.2 Å, Sn at 3.0 Å, which ranks 0.09 J/m² behind: contact potential +0.72 eV and work of separation 3.11 J/m², with a bare work function of 4.48 eV for CoSn₂ and Ru–Sn nearest across (its joined cell's furthest atom, of Sn, moved 0.18 Å)", "another pair of endings ties with the first, in this ranking or in the potential's alone, so its values could have come first"], "bonding": "shortest distance across 2.62 Å (Ru–Sn, the film's atom first); contacts within 1.17 times their covalent radii and 0.7 Å of both atoms' shortest: Ru–Sn 24.9 per nm² at 2.62–3.22 Å, Ru–Co 24.9 per nm² at 2.71–2.79 Å", "structure": {"cell_A": [[5.207, 0.0, 0.0], [-2.391, 4.626, 0.0], [0.0, 0.0, 38.4]], "symbols": "Sn Sn Sn Co Co Sn Sn Sn Sn Co Co Sn Sn Sn Sn Co Co Sn Ru Ru Ru Ru Ru Ru Ru Ru Ru Ru Ru Ru Ru Ru Ru Ru Ru Ru Ru Ru Ru Ru Ru Ru", "substrate_atoms": 18, "positions_from_the_learned_potential_A": [[1.99, 1.96, 7.14], [4.62, 0.36, 7.13], [-0.49, 3.47, 8.55], [2.11, 3.47, 9.45], [0.71, 1.16, 9.44], [3.31, 1.16, 10.07], [-1.75, 4.23, 11.59], [0.76, 2.71, 11.59], [3.31, 1.16, 13.06], [0.7, 1.16, 13.8], [2.11, 3.47, 13.8], [-0.49, 3.47, 14.59], [2.01, 1.95, 15.96], [4.6, 0.37, 15.97], [-0.48, 3.47, 17.77], [2.12, 3.48, 18.25], [0.7, 1.15, 18.25], [3.28, 1.18, 18.55], [2.08, 3.5, 31.27], [0.77, 2.71, 29.18], [2.09, 3.49, 27.01], [0.78, 2.71, 24.88], [2.07, 3.48, 22.71], [0.79, 2.7, 20.49], [-0.52, 3.5, 31.27], [3.38, 2.71, 29.18], [-0.52, 3.49, 27.01], [3.38, 2.71, 24.87], [-0.5, 3.48, 22.72], [3.39, 2.77, 20.64], [3.28, 1.19, 31.27], [1.97, 0.4, 29.18], [3.28, 1.18, 27.01], [1.97, 0.4, 24.87], [3.29, 1.18, 22.69], [1.92, 0.36, 20.65], [0.67, 1.19, 31.27], [4.57, 0.4, 29.18], [0.68, 1.18, 27.01], [4.57, 0.4, 24.86], [0.68, 1.2, 22.71], [4.62, 0.37, 20.61]], "relaxed_positions_A": [[1.99, 1.96, 7.14], [4.62, 0.36, 7.13], [-0.49, 3.47, 8.55], [2.11, 3.47, 9.45], [0.71, 1.16, 9.44], [3.31, 1.16, 10.07], [-1.75, 4.23, 11.59], [0.76, 2.71, 11.59], [3.31, 1.16, 13.06], [0.7, 1.16, 13.8], [2.11, 3.47, 13.8], [-0.5, 3.47, 14.6], [1.99, 1.96, 15.97], [4.61, 0.37, 15.99], [-0.5, 3.48, 17.84], [2.11, 3.49, 18.32], [0.69, 1.16, 18.32], [3.27, 1.18, 18.57], [2.11, 3.48, 31.3], [0.81, 2.69, 29.22], [2.12, 3.47, 27.05], [0.8, 2.69, 24.9], [2.1, 3.47, 22.75], [0.81, 2.69, 20.56], [-0.49, 3.48, 31.3], [3.41, 2.69, 29.22], [-0.48, 3.47, 27.05], [3.4, 2.7, 24.9], [-0.47, 3.46, 22.76], [3.4, 2.75, 20.69], [3.31, 1.16, 31.3], [2.0, 0.38, 29.22], [3.32, 1.16, 27.05], [1.99, 0.37, 24.9], [3.32, 1.16, 22.73], [1.94, 0.35, 20.69], [0.71, 1.16, 31.3], [4.6, 0.38, 29.22], [0.71, 1.16, 27.05], [4.59, 0.38, 24.88], [0.71, 1.17, 22.75], [4.64, 0.35, 20.64]], "largest_force_eV_per_A": 0.014}, "run_times": ["structure search with the learned potential PET-MAD and D3 (42 atoms): 112 s on 16 vCPUs (AMD EPYC).", "r²SCAN+rVV10 relaxation of a slab in our DFT code, 7 runs (18 to 42 atoms): 24 to 126 s each on 16 vCPUs (AMD EPYC, Intel Xeon).", "r²SCAN+rVV10 single point of a slab in our DFT code, 7 runs (18 to 42 atoms): 19 to 155 s each on 16 vCPUs (AMD EPYC)."]}